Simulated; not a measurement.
{"formula": "(NH4)2SO4", "space_group": "Pnma", "property": "electric field gradients and quadrupole couplings", "method": {"name": "r²SCAN+rVV10", "program": "dft", "known_error": "In our tests on 74 crystals, 83 quadrupole couplings of various elements lay typically 10% from the measured ones, and within 25% four times in five, though small ones can be far off."}, "notes": ["The gradients are for atoms at rest. Vzz is the tensor's principal value of largest size. A coupling is the size of eQVzz/h, for the isotope's tabulated quadrupole moment Q (Stone, IAEA, INDC(NDS)-0833, 2021). A site's number counts its element's sites in the structure's order.", "Our tests had no ²H, and no ¹⁴N in a molecule. Where water or a CH₃, NH₃ or NH₄ group turns, a measured coupling is an average, and can be far smaller.", "The remaining notes are on the crystal's structure and ground state.", "A real form can lie above another if it is made at high pressure or temperature. DFT can also misrank two forms, as r²SCAN puts rutile above anatase, and hcp Co above bcc.", "In a crystal of molecules, the gap in r²SCAN+rVV10 was typically 35 to 45% narrower than by G₀W₀ in our tests."], "caution": "Some of these results are doubtful; see the notes after them.", "values": {"sites": {"N1": {"Vzz_1e21_V_per_m2": 0.65, "asymmetry": 0.87, "Vzz_axis": "at 14° to the line to its nearest atom, an H", "isotope": "14N", "quadrupole_coupling_size_MHz": 0.322, "highest_NQR_line_MHz": 0.311}, "N2": {"Vzz_1e21_V_per_m2": -0.26, "asymmetry": 0.52, "Vzz_axis": "towards a neighbouring H", "isotope": "14N", "quadrupole_coupling_size_MHz": 0.131, "highest_NQR_line_MHz": 0.115}, "H1": {"Vzz_1e21_V_per_m2": 3.27, "asymmetry": 0.02, "isotope": "2H", "quadrupole_coupling_size_MHz": 0.226, "highest_NQR_line_MHz": 0.171}, "H2": {"Vzz_1e21_V_per_m2": 2.71, "asymmetry": 0.01, "isotope": "2H", "quadrupole_coupling_size_MHz": 0.187, "highest_NQR_line_MHz": 0.141}, "H3": {"Vzz_1e21_V_per_m2": 2.85, "asymmetry": 0.01, "isotope": "2H", "quadrupole_coupling_size_MHz": 0.197, "highest_NQR_line_MHz": 0.148}, "H4": {"Vzz_1e21_V_per_m2": 2.5, "asymmetry": 0.03, "isotope": "2H", "quadrupole_coupling_size_MHz": 0.172, "highest_NQR_line_MHz": 0.131}, "H5": {"Vzz_1e21_V_per_m2": 2.84, "asymmetry": 0.04, "isotope": "2H", "quadrupole_coupling_size_MHz": 0.197, "highest_NQR_line_MHz": 0.149}, "H6": {"Vzz_1e21_V_per_m2": 2.99, "asymmetry": 0.01, "isotope": "2H", "quadrupole_coupling_size_MHz": 0.207, "highest_NQR_line_MHz": 0.156}, "S": {"Vzz_1e21_V_per_m2": -0.46, "asymmetry": 0.62, "isotope": "33S", "quadrupole_coupling_size_MHz": 0.775, "highest_NQR_line_MHz": 0.411}, "O1": {"Vzz_1e21_V_per_m2": 13.1, "asymmetry": 0.11, "isotope": "17O", "quadrupole_coupling_size_MHz": 8.13, "highest_NQR_line_MHz": 2.43}, "O2": {"Vzz_1e21_V_per_m2": 13.3, "asymmetry": 0.12, "isotope": "17O", "quadrupole_coupling_size_MHz": 8.25, "highest_NQR_line_MHz": 2.47}, "O3": {"Vzz_1e21_V_per_m2": 13.0, "asymmetry": 0.02, "isotope": "17O", "quadrupole_coupling_size_MHz": 8.07, "highest_NQR_line_MHz": 2.42}}}, "structure": {"cell": {"a": 7.536, "b": 6.148, "c": 10.418}, "sites": [["N", "4c", 0.0761, 0.25, 0.2016], ["N", "4c", 0.3032, 0.25, 0.8997], ["H", "4c", 0.0543, 0.25, 0.2983], ["H", "4c", 0.1681, 0.25, 0.8835], ["H", "4c", 0.3725, 0.25, 0.8145], ["H", "4c", 0.4578, 0.25, 0.3494], ["H", "8d", 0.1514, 0.1157, 0.1787], ["H", "8d", 0.1625, 0.6153, 0.4524], ["S", "4c", 0.2506, 0.25, 0.5746], ["O", "4c", 0.2592, 0.25, 0.4322], ["O", "4c", 0.4318, 0.25, 0.6308], ["O", "8d", 0.1563, 0.0513, 0.6181]], "relaxed_in": "r²SCAN+rVV10", "starting_structure": "a measured one from the Crystallography Open Database"}, "ground_state": {"method": "r²SCAN+rVV10", "program": "dft", "energy_above_hull_meV_per_atom": 6, "magnetic_order": "none"}, "notes_on_the_results": {"notes": ["By Löwdin's projections, N1's p orbital along the axis of Vzz holds 1.40 electrons, and the two across it 1.42 each on average; N2's p orbital along the axis of Vzz holds 1.42 electrons, and the two across it 1.41 each on average. These counts move charge from anions to cations, so they compare only between sites with like neighbours, and to about 0.03 electron. In our tests an imbalance of under 0.2 electron followed the gradient poorly.", "Where the asymmetry is near 1, Vzz's sign and axis say little.", "The remaining notes are on the crystal's structure and ground state.", "The crystal lies 6 meV per atom above another structure of this formula, a measured one (COD 9009883) in space group Pna2_1."]}, "run_times": {"this_property": ["r²SCAN+rVV10 single point with electric field gradients (60 atoms, 90 k-points): 9 s on 16 vCPUs (AMD EPYC).", "r²SCAN+rVV10 single point (60 atoms, 90 k-points): 17 s on 16 vCPUs (AMD EPYC).", "Together these used 6.9 vCPU-minutes."]}}